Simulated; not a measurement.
{"formula": "Zr2AuAl2", "space_group": "P4/mbm", "property": "orbital make-up of the electronic states", "method": {"name": "r²SCAN, with Löwdin's projections of the states", "program": "our DFT code", "known_error": "In our tests on 61 crystals, our DFT code and VASP agreed within 0.05 eV on a centre and 1 point on a share nine times in ten, but another choice of orbitals often changes a share by 10 to 60% of itself, and typically moves a centre by 0.1 eV, or by 0.3 for an early metal's d and 0.7 for a metal's p."}, "notes": ["Our DFT code projects the states on free atoms' orbitals, made orthogonal by Löwdin's method, and our own script averages over energy, so counts and shares are approximate.", "A shell's centre is the mean energy of the middle 80% of its filled states, over all its element's atoms, and its marks are the means around their 10% and 90% points. Its count includes its share of the bonds, so a formally empty shell has one too.", "Energies are from the Fermi level, and states are counted down to −12 eV, or −17 for Zr 4d and Al 3p. A shell may have gaps between its marks, so its centre is a mean and needn't be a level. Weight in a distant band can pull a mark far out, and the centre too.", "Densities of states are of both spins, and are converged to about 5%, except beside narrow peaks and in dips. Those at the Fermi level are averaged over about 0.1 eV, so beside a steep edge they take in its tail.", "The rest of the states lies in shells that aren't named, such as most elements' outer s, or in no orbital, as between the atoms. Most metals' empty p shells aren't projected on, so their neighbours' counts and shares take in part of that weight.", "These states are calculated without spin–orbit coupling, which would split Au 5d."], "values": {"filled_shells": {"Zr 4d": {"electrons_per_atom": 3.1, "centre_eV": -1.89, "lower_mark_eV": -5.4, "upper_mark_eV": -0.5}, "Au 5d": {"electrons_per_atom": 9.5, "centre_eV": -5.52, "lower_mark_eV": -6.6, "upper_mark_eV": -4.3}, "Al 3p": {"electrons_per_atom": 2.4, "centre_eV": -3.02, "lower_mark_eV": -6.7, "upper_mark_eV": -0.9}}, "states_at_the_fermi_level_per_eV_per_atom": 0.27, "mean_states_per_eV_per_atom_in_ranges_from_the_fermi_level": {"−1.5 to 0 eV": 0.62, "−0.3 to 0 eV": 0.4, "0 to 0.3 eV": 0.29, "0 to 1.5 eV": 0.55}, "shares_at_the_fermi_level_percent": {"Zr 4d": 70, "Al 3p": 18, "Au 5d": 4, "the rest": 8}, "states_at_the_fermi_level_per_eV_per_atom_of_its_element": {"Zr 4d": 0.47, "Au 5d": 0.06, "Al 3p": 0.12}}, "structure": {"cell": {"a": 6.592, "c": 4.322}, "sites": [["Zr", "4g", 0.1638, 0.6638, 0], ["Au", "2b", 0, 0, 0.5], ["Al", "4h", 0.3623, 0.8623, 0.5]], "relaxed_in": "r²SCAN", "starting_structure": "a calculated one from the Open Quantum Materials Database"}, "ground_state": {"method": "r²SCAN", "program": "our DFT code", "energy_above_hull_meV_per_atom": 7, "magnetic_order": "none"}, "notes_on_the_results": {"notes": ["Within 1.5 eV of the Fermi level the density of states, per eV and atom and averaged over about 0.1 eV, is highest (1.05) at the lower end of that range. Within 1.5 eV of the Fermi level it is lowest (0.27) at +0.05 eV."]}, "run_times": {"this_property": ["Our DFT code, r²SCAN single point with density of states (10 atoms, 288 k-points, 1,500-point k-mesh for the density of states): 11 s on 16 vCPUs (AMD EPYC)."]}}